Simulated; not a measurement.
{"formula": "Ca2Ir3Al", "space_group": "P6_3/mmc", "property": "relaxed structure and formation energy", "method": {"name": "r²SCAN", "program": "dft", "known_error": "On alloys and other crystals with few anions or none in our tests, it missed measured formation enthalpies by 0.05 eV per atom and volumes by 1.5% on average. Its competing phases and elements may have used any of our builds. Put on one zero, their energies agreed within 0.13 meV per atom in nine of ten, but about one magnetic run in fifty ended in another state."}, "notes": ["A learned potential took the relaxation's first steps, and DFT finished it. No distortion of lower symmetry was looked for, except any that an order of spins or orbitals brings, so the crystal may be unstable against one.", "The values with spin–orbit coupling rest on a further run, with no atom moved. All the others leave it out.", "The hull is built from a list of measured and predicted phases of these elements, in the same method. Most of those were relaxed by a learned potential and then loosely by DFT, which in a few left the potential's cell as it was.", "In our tests the cohesive energies of 22 transition metals missed by 0.4 eV per atom on average, and a compound carries its elements' errors in proportion.", "The states at the Fermi level are averaged over about 0.1 eV.", "The formation energy is relative to fcc Ca, fcc Ir and fcc Al.", "Our list of phases has no other structure of this formula, so none was compared."], "caution": "Some of these results are doubtful; see the notes after them.", "structure": {"cell": {"a": 5.519, "c": 8.074}, "sites": [["Ca", "4f", "1/3", "2/3", 0.07], ["Ir", "6h", 0.8273, 0.6546, 0.25], ["Al", "2a", 0, 0, 0]], "relaxed_in": "r²SCAN", "before_relaxation": {"source": "a calculated one from the Open Quantum Materials Database", "space_group": "P6_3/mmc", "cell": {"a": 5.549, "c": 8.156}, "sites": [["Ca", "4f", "1/3", "2/3", 0.0691], ["Ir", "6h", 0.8276, 0.6552, 0.25], ["Al", "2a", 0, 0, 0]]}}, "values": {"formation_energy_eV_per_atom": -0.646, "energy_above_hull_meV_per_atom": 28, "cohesive_energy_eV_per_atom": 5.5, "band_gap_eV": 0.0, "states_at_fermi_level_per_eV_per_atom": 0.54, "unenhanced_sommerfeld_coefficient_mJ_per_K2_per_mol_of_atoms": 1.27, "density_g_per_cm3": 10.66, "volume_Å3_per_atom": 17.74, "magnetic_order": "none", "formation_energy_with_spin_orbit_eV_per_atom": -0.636, "band_gap_with_spin_orbit_eV": 0.0, "states_at_fermi_level_with_spin_orbit_per_eV_per_atom": 0.72, "dimensions_of_bonding": 3, "is_polar": false, "nearest_neighbours_Å": {"Ir–Al": 2.61, "Ca–Ca": 2.91}, "neighbours": {"Ca": "4 Ca (1 at 2.91 and 3 at 3.38 Å), 9 Ir (3 at 3.01 and 6 at 3.12 Å) and 3 Al at 3.24 Å", "Ir": "2 Al at 2.61 Å, 4 Ir (2 at 2.66 and 2 at 2.86 Å) and 6 Ca (2 at 3.01 and 4 at 3.12 Å) [icosahedron]", "Al": "6 Ir at 2.61 Å and 6 Ca at 3.24 Å [icosahedron]"}, "lowest_mixture_of_other_formulas": [{"formula": "Ca2Ir2Al", "space_group": "C2/c", "share_of_atoms": 0.556, "formation_energy_eV_per_atom": -0.678, "structure_is_by_analogy": true}, {"formula": "CaIr2", "space_group": "P6_3/mmc", "share_of_atoms": 0.333, "formation_energy_eV_per_atom": -0.545, "structure_is_by_analogy": true}, {"formula": "IrAl", "space_group": "Pm-3m", "share_of_atoms": 0.111, "formation_energy_eV_per_atom": -1.037, "structure_is_from": "the Materials Project"}], "energy_above_that_mixture_meV_per_atom": 28}, "notes_on_the_results": {"notes": ["The relaxed crystal is itself among the listed phases, one from OQMD.", "No lower state came from starting with parallel spins.", "Spin–orbit coupling's change in the states at the Fermi level is so large that it may come from a sharp peak in the density of states, and is then unreliable."]}, "run_times": {"relaxation_and_ground_state": ["The learned potential PET-MAD, first guess at the structure, which DFT may not use (12 atoms): 11 s on 4 vCPUs (AMD EPYC).", "r²SCAN single point, 5 runs (12 atoms): from 13 s (48 k-points, spin-polarised) to 26 s (486 k-points) on 4 vCPUs (Intel Xeon), summing to 98 s.", "r²SCAN relaxation (12 atoms, 245 k-points, 5 steps): 20 s on 16 vCPUs (Intel Xeon).", "r²SCAN single point with band energies (12 atoms, 245 k-points, bands at 95 k-points): 6 s on 16 vCPUs (AMD EPYC).", "r²SCAN single point with density of states (12 atoms, 108 k-points, 864-point k-mesh for the density of states): 23 s on 4 vCPUs (Intel Xeon).", "r²SCAN+SOC single point with density of states (12 atoms, 108 k-points, 864-point k-mesh for the density of states): 18 s on 16 vCPUs (AMD EPYC).", "Together these used 21 vCPU-minutes."]}}